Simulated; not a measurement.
{"material": "amorphous Zn₅₂Ge₂₈W₂₀ oxide", "nominal_atomic_percent": {"Ge": 10.45, "O": 62.69, "W": 7.46, "Zn": 19.4}, "how_its_cells_were_made": "The learned potential PET-MAD-S 1.6 cooled 6 melts of about 100 atoms (starting temperature 3000 to 3400 K) at 65 to 76 K/ps, with its pressure corrected to DFT's, to 45% of their starting temperature, and then to 300 K in a few ps. VASP, in r²SCAN+rVV10 without spin, then relaxed each glass's atoms and volume at 0 K. Springs kept the hot anions from pairing. So fast a quench leaves more disorder than a real glass has, and the composition may really crystallise or unmix.", "cell": "Number 5 of 6. One cell's values scatter about the glass's.", "atoms_in_the_cell": {"Ge": 11, "O": 62, "W": 7, "Zn": 19}, "structure": {"method": "A learned potential's quench, last relaxed in r²SCAN+rVV10 by our DFT code.", "cubic_cell_side_angstrom": 10.733, "positions_angstrom": {"Ge": [[6.76, 0.54, 7.34], [0.89, 2.51, 0.43], [10.12, 2.68, 3.37], [1.32, 3.79, 5.67], [8.51, 8.96, 6.17], [4.45, 5.47, 6.88], [7.18, 6.56, 7.82], [6.64, 7.64, 3.92], [0.26, 6.03, 8.73], [3.95, 10.56, 7.91], [8.94, 4.09, 1.1]], "O": [[9.45, 5.22, 8.44], [10.01, 7.18, 3.49], [10.42, 4.36, 2.68], [5.01, 6.99, 4.07], [3.0, 7.67, 9.54], [3.0, 9.46, 6.97], [8.41, 7.72, 7.41], [3.15, 4.91, 2.82], [5.64, 6.89, 7.04], [5.63, 3.91, 2.51], [0.22, 3.99, 7.06], [8.3, 10.52, 6.94], [6.79, 8.42, 2.39], [7.45, 4.98, 7.08], [0.37, 1.89, 2.09], [5.03, 2.72, 0.39], [3.78, 10.53, 9.67], [1.23, 0.76, 0.12], [5.11, 4.36, 5.69], [2.37, 3.41, 0.68], [8.43, 3.02, 2.46], [9.31, 1.36, 4.3], [1.68, 7.75, 3.86], [9.07, 9.61, 2.71], [7.84, 0.77, 1.13], [3.37, 10.43, 2.13], [3.55, 2.13, 2.75], [9.1, 4.04, 5.12], [10.02, 9.15, 5.34], [1.27, 2.44, 9.18], [0.79, 2.5, 4.63], [4.5, 4.61, 8.44], [1.78, 5.35, 9.38], [4.24, 5.23, 0.34], [8.62, 2.49, 7.54], [4.0, 1.59, 7.86], [4.44, 9.45, 4.37], [6.63, 1.21, 8.93], [0.66, 0.76, 7.15], [7.55, 3.59, 10.68], [3.63, 1.16, 5.06], [6.36, 1.61, 6.01], [0.85, 9.63, 9.13], [3.67, 7.74, 1.29], [3.29, 6.7, 6.42], [2.79, 3.69, 6.58], [0.66, 9.01, 1.65], [8.52, 5.74, 1.4], [0.65, 7.09, 7.38], [5.53, 9.96, 7.34], [1.45, 6.3, 1.12], [1.1, 5.27, 4.82], [0.96, 10.33, 3.89], [7.41, 6.11, 4.23], [6.92, 6.34, 9.53], [10.35, 7.04, 10.0], [6.04, 9.74, 0.41], [9.59, 0.84, 9.39], [10.18, 3.46, 0.01], [8.67, 8.9, 0.08], [7.09, 8.84, 5.13], [5.98, 0.87, 3.25]], "W": [[3.89, 3.62, 1.84], [9.06, 4.05, 6.92], [10.64, 8.85, 3.34], [2.9, 6.47, 0.14], [0.54, 0.71, 8.92], [4.28, 0.36, 3.63], [7.61, 9.74, 1.26]], "Zn": [[4.13, 9.45, 0.47], [5.87, 4.63, 9.99], [4.84, 1.51, 9.74], [1.51, 6.94, 5.64], [8.5, 6.8, 10.55], [8.21, 2.17, 9.56], [3.47, 7.85, 3.25], [0.1, 0.58, 5.33], [5.72, 5.05, 4.05], [10.71, 8.77, 10.64], [7.48, 1.36, 4.5], [1.92, 8.34, 8.08], [1.21, 5.7, 2.95], [4.5, 8.34, 6.1], [2.62, 3.73, 8.55], [4.5, 2.55, 6.2], [6.69, 2.38, 1.55], [1.44, 0.2, 2.03], [9.04, 5.52, 3.51]]}}, "density": {"method": "The volume that VASP's r²SCAN+rVV10 gave after the learned potential's quench.", "known_error": "It was 4% from the measured density (root mean square) in 45 oxide glasses and dense films.", "g_per_cm3": 5.8}, "thermal_conductivity": {"method": "Calculated by the harmonic theory of Allen and Feldman, in r²SCAN+rVV10 without spin, by our plane-wave PAW DFT code. That relaxed the cell's atoms again at its volume, to 0.003 eV/Å, and found its force constants by perturbation theory, at 500 eV and Γ. They were interpolated to 4×4×4 wavevectors, with the long-ranged forces of the Born charges. A mode's diffusivity sums its couplings to the others by the heat flux, and we gave that sum's delta function a Gaussian's standard deviation of 1 meV, which is four spacings of the lower half of the modes. The modes have Bose–Einstein statistics, and the structure is frozen at every temperature. Anharmonicity, the long free paths of sound waves, any electrons' heat and a film's interfaces are left out.", "known_error": "It usually reads low, and it failed its check on films. For about 55 bulk oxide glasses at room temperature, it gave a median 0.8 of the measured value, and 0.65 to 1.1 for eight in ten. About a quarter of those were measured as diffusivities, which we multiplied by our own heat capacities. For 19 oxide and nitride films the median was 0.8 too, but that range was 0.5 to 1.6, and it predicted the changes between one laboratory's films no better than assuming none. In–Zn and In–Ga–Zn oxides read 0.45 to 0.75, and no oxide of Hf or Zr could be checked. Other temperatures are nearly unchecked, and the cold values can be much lower still, as Si₃N₄'s was at 100 K.", "at_300_k_w_per_m_k": 0.717, "along_x_y_and_z_at_300_k_w_per_m_k": [0.681, 0.746, 0.724], "by_temperature_w_per_m_k": {"100 K": 0.44, "150 K": 0.555, "200 K": 0.628, "250 K": 0.679, "300 K": 0.717, "400 K": 0.765, "500 K": 0.793, "600 K": 0.811}}, "dielectric_response": {"method": "Perturbation theory in r²SCAN+rVV10 by our DFT code, on a shifted 2×2×2 mesh, with the ions' part from the harmonic modes at Γ. One soft mode can dominate that part in a cell.", "known_error": "These weren't themselves checked against measurements. In 356 oxide cells both constants were a median 2% above those of a method in VASP, whose static constant erred by about 25% against measured oxides. That one was 1.6 to 1.8 times too high for five of nine films with much La or Zr, and only 0.4 to 0.6 of the four highest measured constants, those of Nb₂O₅, SrTa₂O₆, LaLuO₃ and a bismuth borate.", "electronic_dielectric_constant": 3.8, "static_dielectric_constant": 16.2, "mean_born_charges_e": {"Ge": 3.51, "O": -1.96, "W": 5.52, "Zn": 2.34}}, "run_times": ["r²SCAN+rVV10 relaxation, perturbation theory with a field and Allen–Feldman sums in our DFT code (99 atoms): 582 s on 16 vCPUs (AMD EPYC)."]}